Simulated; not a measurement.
{"formula": "AuU(PO4)2", "space_group": "C2/m", "property": "orbital make-up of the electronic states", "method": {"name": "r²SCAN+U (U = 1 eV on uranium), with Löwdin's projections of the states", "program": "dft", "known_error": "We haven't tested it with a U on an f shell, and without a U another choice of orbitals often changes a share by 10 to 60% of itself, and typically moves a centre by 0.1 eV, or by 0.3 for an early metal's d and 0.7 for a metal's p."}, "notes": ["The DFT code projects the states on free atoms' orbitals, made orthogonal by Löwdin's method, and our own script averages over energy, so counts and shares are approximate.", "A shell's centre is the mean energy of the middle 80% of its filled states, over all its element's atoms, and its marks are the means around their 10% and 90% points. Its count includes its share of the bonds, so a formally empty shell has one too.", "What a shell has below the lowest energy that is counted, as in the 2s bands of N, O and F, is left out, so its count can be short.", "Energies are from the valence-band top, and states are counted down to −12 eV. A shell may have gaps between its marks, so its centre is a mean and needn't be a level. Weight in a distant band can pull a mark far out, and the centre too.", "The U lowers the filled states of the shell that it acts on and raises the empty ones, so these figures depend on its size.", "In reality the 5f states of U are much changed by spin–orbit coupling and by correlation, which are left out, so their figures are only a rough guide.", "The shares of the highest filled and the lowest empty state are means over any states that are degenerate with them. Those within 0.3 eV can differ, since a flatter band nearby can outweigh that state.", "The rest of the states lies in shells that aren't named, such as most elements' outer s, or in no orbital, as between the atoms. Most metals' empty p shells aren't projected on, so their neighbours' counts and shares take in part of that weight.", "The d shell of U is wide enough to take in part of the neighbours' states, so its weight in the filled states can be too high.", "These states are calculated without spin–orbit coupling, which would split Au 5d.", "The remaining notes are on the crystal's structure and ground state.", "The ground state's moments on uranium are the spins alone, without the orbital moments that spin–orbit coupling brings. The real moments on uranium, and their order, may be quite different, or they may vanish.", "In our tests on UO₂, CeO₂ and CeF₃, the gap in r²SCAN+U was about 1 to 3 eV too narrow (against the measured gaps in Chen and Kaltsoyannis, J. Phys. Chem. C 126, 11426, 2022; Lukens et al., Chemical Science, 2023; and Itoh et al., Journal of Luminescence, 2009).", "With spin–orbit coupling a gap in r²SCAN+U is usually too narrow, so it needn't be nearer the real one than the gap without.", "r²SCAN+U can choose the wrong magnetic order, or give one to a crystal that really has none."], "caution": "The crystal's structure or ground state is in some doubt; see the notes after the results.", "values": {"filled_shells": {"Au 5d": {"electrons_per_atom": 9.5, "centre_eV": -0.91, "lower_mark_eV": -3.7, "upper_mark_eV": -0.1}, "U 6d": {"electrons_per_atom": 1.6, "centre_eV": -5.47, "lower_mark_eV": -9.1, "upper_mark_eV": -3.0}, "U 5f": {"electrons_per_atom": 2.4, "centre_eV": -2.64, "lower_mark_eV": -6.1, "upper_mark_eV": -1.1}, "P 3p": {"electrons_per_atom": 1.0, "centre_eV": -6.3, "lower_mark_eV": -7.8, "upper_mark_eV": -3.5}, "O 2p": {"electrons_per_atom": 4.8, "centre_eV": -4.11, "lower_mark_eV": -7.5, "upper_mark_eV": -1.9}}, "shares_within_0.3_eV_of_the_valence_band_top_percent": {"Au 5d": 56, "O 2p": 25, "U 5f": 1, "P 3p": 1, "the rest": 16}, "shares_within_0.3_eV_of_the_conduction_band_bottom_percent": {"U 5f": 88, "O 2p": 7, "P 3p": 1, "the rest": 4}, "shares_of_the_highest_filled_state_percent": {"Au 5d": 60, "O 2p": 36, "P 3p": 1, "U 5f": 1, "the rest": 1}, "shares_of_the_lowest_empty_state_percent": {"U 5f": 87, "O 2p": 5, "P 3p": 1, "the rest": 7}}, "structure": {"cell": {"a": 9.405, "b": 5.584, "c": 8.459, "beta": 105.36}, "sites": [["Au", "2a", 0, 0, 0], ["U", "2c", 0, 0, 0.5], ["P", "4i", 0.2936, 0, 0.287], ["O", "4i", 0.1853, 0, 0.3972], ["O", "4i", 0.2176, 0, 0.107], ["O", "8j", 0.106, 0.2772, 0.6657]], "relaxed_in": "r²SCAN+U (U = 1 eV on uranium)", "starting_structure": "a calculated one from the Alexandria database"}, "ground_state": {"method": "r²SCAN+U", "program": "dft", "energy_above_hull_meV_per_atom": 39, "magnetic_order": "antiferromagnetic", "kind_of_order_is_decided_in_this_method": false}, "notes_on_the_results": {"notes": ["The remaining notes are on the crystal's structure and ground state.", "The magnetic order is undecided, since the lowest states are too close to rank with confidence.", "The gap depends on the order: in r²SCAN+U and on the same k-points, another state, with a net moment of 1.0 μB per formula unit, has a gap that is 0.08 eV narrower.", "The electrons with a U may settle in several states, and this is the lowest that a search found in this cell."]}, "run_times": {"this_property": ["r²SCAN+U single point with density of states (24 atoms, 45 k-points, 490-point k-mesh for the density of states, spin-polarised): 6.1 min on 16 vCPUs (Intel Xeon)."]}}